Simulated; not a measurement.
{"formula": "Y2Pt4AuGe3", "space_group": "P-4m2", "property": "Bader charges", "method": {"name": "r²SCAN, with Bader's analysis of the density", "program": "our DFT code", "known_error": "In our tests on over 100 crystals, our DFT code's and VASP's mean charges of an element differed by 0.01 e in the median, and by about 0.3 e at most, in perchlorates, where our DFT code's match a calculation with all the electrons."}, "notes": ["Sites are numbered by element in the order of the structure's list, and are given only where an element's atoms differ by 0.05 e or more.", "A Bader charge is not an oxidation state: in a salt it's usually smaller, and in an alloy it also counts how the atoms share the space.", "Our own script averages the atoms' charges, and gives any maximum of the density on a bond between two like atoms of a non-metal or metalloid to those atoms.", "Electrons between the atoms, as in an electride, count as an atom's unless the density has a maximum there.", "The values leave out spin–orbit coupling."], "structure": {"cell": {"a": 4.029, "c": 11.47}, "sites": [["Y", "2g", 0, 0.5, 0.2518], ["Pt", "1a", 0, 0, 0], ["Pt", "1b", 0.5, 0.5, 0], ["Pt", "2g", 0, 0.5, 0.6625], ["Au", "1c", 0.5, 0.5, 0.5], ["Ge", "1d", 0, 0, 0.5], ["Ge", "2g", 0, 0.5, 0.8687]], "relaxed_in": "r²SCAN", "starting_structure": "a calculated one from the Alexandria database"}, "values": {"mean_charges_e": {"Y": 1.86, "Pt": -1.02, "Au": -0.51, "Ge": 0.29}, "charges_of_unlike_sites_e": {"Pt1": -0.79, "Pt2": -0.8, "Pt3": -1.24, "Ge1": 0.24, "Ge2": 0.31}, "mean_basin_volumes_Å3": {"Y": 15.1, "Pt": 22.2, "Au": 20.9, "Ge": 15.5}}, "ground_state": {"method": "r²SCAN", "program": "our DFT code", "energy_above_hull_meV_per_atom": 68, "magnetic_order": "none"}, "run_times": {"this_property": ["Our DFT code, r²SCAN single point with Bader charges (10 atoms, 432 k-points): 57 s on 4 vCPUs (Intel Xeon)."]}}